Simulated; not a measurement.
{"formula": "Cu5Ge", "space_group": "Cmmm", "property": "shifts of the vibrations at Γ with pressure", "method": {"name": "harmonic modes at Γ, from force constants by perturbation theory in r²SCAN, in cells with 2% less and more volume, with the shape and atoms relaxed", "program": "The DFT code, with our own scripts for the modes and their slopes", "known_error": "In our only test on a metal, Sb, the slope was nearly twice the measured one, while in 14 insulators without moments, half of 62 measured slopes, all under 10 cm⁻¹ per GPa, were met within 0.4."}, "notes": ["A Grüneisen parameter is −d ln ν/d ln V, and a slope is that times the frequency over the bulk modulus, both at zero pressure and 0 K.", "In our tests, two codes' Grüneisen parameters differed by up to 0.15 for lines above 170 cm⁻¹, and mostly by up to 0.4 for those from 90 to 150, and none under 90 was compared. For a line near 90 cm⁻¹ that pressure softens fast, they were −5.9 and −4.4.", "In our tests on 20 non-magnetic metals in r²SCAN, 1.5 times the k-points along each axis changed the highest line's Grüneisen parameter by 3% or less in 18, and by 10 and 14% in the other two.", "The k-points can move a metal's low modes far: in our tests a denser mesh raised one by half in one metal, and made a large imaginary one real in another."], "caution": "Some of these results are doubtful; see the notes after them.", "structure": {"cell": {"a": 3.673, "b": 10.711, "c": 3.671}, "sites": [["Cu", "2a", 0, 0, 0], ["Cu", "4i", 0, 0.3301, 0], ["Cu", "4j", 0, 0.1663, 0.5], ["Ge", "2c", 0.5, 0, 0.5]], "relaxed_in": "r²SCAN", "starting_structure": "a calculated one from the Alexandria database"}, "values": {"highest_mode_slope_cm-1_per_GPa": 3.9, "highest_mode_gruneisen_parameter": 2.5, "least_gruneisen_parameter_of_modes_from_50_cm-1": 2.0, "modes": [{"frequency_cm-1": 131, "symmetry": "B3u", "allowed_in": "infrared", "gruneisen_parameter": 2.6, "slope_cm-1_per_GPa": 2.3, "kinetic_energy_and_motion": "Cu 90%"}, {"frequency_cm-1": 135, "symmetry": "B1u", "allowed_in": "infrared", "gruneisen_parameter": 2.3, "slope_cm-1_per_GPa": 2.1, "kinetic_energy_and_motion": "Cu 66%, Ge 34%"}, {"frequency_cm-1": 150, "symmetry": "B2u", "allowed_in": "infrared", "gruneisen_parameter": 2.4, "slope_cm-1_per_GPa": 2.4, "kinetic_energy_and_motion": "Cu 69%, Ge 31%"}, {"frequency_cm-1": 151, "symmetry": "B3u", "allowed_in": "infrared", "gruneisen_parameter": 2.4, "slope_cm-1_per_GPa": 2.5, "kinetic_energy_and_motion": "Cu 65%, Ge 35%"}, {"frequency_cm-1": 153, "symmetry": "B3g", "allowed_in": "Raman", "gruneisen_parameter": 2.0, "slope_cm-1_per_GPa": 2.0, "kinetic_energy_and_motion": "Cu 100%"}, {"frequency_cm-1": 153, "symmetry": "B1g", "allowed_in": "Raman", "gruneisen_parameter": 2.0, "slope_cm-1_per_GPa": 2.0, "kinetic_energy_and_motion": "Cu 100%"}, {"frequency_cm-1": 159, "symmetry": "Ag", "allowed_in": "Raman", "gruneisen_parameter": 2.2, "slope_cm-1_per_GPa": 2.3, "kinetic_energy_and_motion": "Cu 100%"}, {"frequency_cm-1": 161, "symmetry": "B1u", "allowed_in": "infrared", "gruneisen_parameter": 2.8, "slope_cm-1_per_GPa": 3.0, "kinetic_energy_and_motion": "Cu 65%, Ge 35%; stretches Cu–Ge"}, {"frequency_cm-1": 164, "symmetry": "B2u", "allowed_in": "infrared", "gruneisen_parameter": 2.2, "slope_cm-1_per_GPa": 2.4, "kinetic_energy_and_motion": "Cu 82%, Ge 18%"}, {"frequency_cm-1": 168, "symmetry": "B3g", "allowed_in": "Raman", "gruneisen_parameter": 2.6, "slope_cm-1_per_GPa": 2.9, "kinetic_energy_and_motion": "Cu 100%"}, {"frequency_cm-1": 207, "symmetry": "B2u", "allowed_in": "infrared", "gruneisen_parameter": 2.41, "slope_cm-1_per_GPa": 3.3, "kinetic_energy_and_motion": "Cu 67%, Ge 33%; stretches Cu–Ge"}, {"frequency_cm-1": 209, "symmetry": "B3u", "allowed_in": "infrared", "gruneisen_parameter": 2.56, "slope_cm-1_per_GPa": 3.5, "kinetic_energy_and_motion": "Cu 64%, Ge 36%; stretches Cu–Ge"}, {"frequency_cm-1": 214, "symmetry": "Ag", "allowed_in": "Raman", "gruneisen_parameter": 2.29, "slope_cm-1_per_GPa": 3.3, "kinetic_energy_and_motion": "Cu 100%"}, {"frequency_cm-1": 216, "symmetry": "B1g", "allowed_in": "Raman", "gruneisen_parameter": 2.48, "slope_cm-1_per_GPa": 3.6, "kinetic_energy_and_motion": "Cu 100%"}, {"frequency_cm-1": 232, "symmetry": "B1u", "allowed_in": "infrared", "gruneisen_parameter": 2.5, "slope_cm-1_per_GPa": 3.9, "kinetic_energy_and_motion": "Cu 88%; stretches Cu–Ge"}], "bulk_modulus_GPa": 151, "percent_change_of_axes_for_1_percent_of_volume": {"a": 0.37, "b": 0.26, "c": 0.37}}, "ground_state": {"method": "r²SCAN", "program": "dft", "energy_above_hull_meV_per_atom": 18, "magnetic_order": "none"}, "notes_on_the_results": {"notes": ["If it's really a metal, free electrons largely hide the infrared lines.", "A separate calculation of its harmonic spectrum, by frozen waves, found no imaginary mode at its own wavevectors."]}, "run_times": {"this_property": ["r²SCAN relaxation in a fixed cell, 8 runs (6 atoms, 1,200 k-points): from 6 s (1 step) to 15 s (3 steps) on 16 vCPUs, summing to 85 s.", "r²SCAN DFPT Γ-point phonons with their ground state, 3 runs (6 atoms, 1,200 k-points): 10 to 13 min each on 16 vCPUs (Intel Xeon), summing to 34 min.", "Together these used 9.5 vCPU-hours."]}}